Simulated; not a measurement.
{"material": "amorphous Al₁O₁.₂₉N₀.₁₄ on AlGaAs₂", "family": "amorphous insulators on silicon, germanium and other cubic channels", "design": {"channel": "AlGaAs2", "host": "Al", "guest": null, "share": 0.4, "nitrogen": 0.1}, "what": "one periodic stack of amorphous Al₁O₁.₂₉N₀.₁₄ and AlGaAs₂(001), with two interfaces", "formula": "Al90Ga24As40N10O96", "method": "A stack is periodic, with two abrupt interfaces on AlGaAs₂(001), and has no native oxide, interlayer, hydrogen or fixed charge. Both of the channel's faces end in Al and Ga. The insulator has just enough extra anions to take the electrons of the faces' cut bonds. The channel is an unstrained, ordered cell of eight atoms, and not a random alloy. The insulator was melted and quenched between the faces by the learned potential PET-MAD, with every mass set to 25 u, under restraints that keep the channel whole, its back bonds free of anions, the anions apart and the film unpolarised. Then r²SCAN relaxed it for up to about eight steps at one k-point, with the channel's inner planes held, and lined up the two sides by the potentials at their atoms. The insulator's edges are medians over 6 cells of the glass alone, which PET-MAD quenched and r²SCAN relaxed. They are from PBE0 with 1/ε∞ of exact exchange, in one snapshot of PET-MAD's zero-point and 300 K vibrations. The channel's edges are HSE06's at r²SCAN's lattice, with the valence edge raised as spin–orbit coupling raises r²SCAN's. The code is our DFT code, but for the channel's lattice and spin–orbit shift and the glass's ε∞, which are VASP's.", "check_against_measurements": {"summary": "This method failed its check, against internal photoemission from one group on 12 channels and photoemission from seven groups on silicon. Between channels, a change in the insulator's conduction edge over the channel's valence edge was 0.68 eV off (root mean square), where 0.5 was allowed and predicting no change gives 0.70. A change of insulator was 0.69 eV off for electrons, against 0.64, and 0.87 for holes, against 0.92. Without silica, both were about twice as far off as predicting no change. Against internal photoemission, the conduction edges of insulators other than silica lay 0.5 eV too low on silicon, on average, and 0.5 eV too high on germanium. Barriers for holes were 0.7 eV too high on average, and Al₂O₃'s and HfO₂'s on silicon 0.9 to 2.3 eV too high. Nine of the alloy channels weren't compared, SiGe among them. The channel's gap, which the barrier for electrons subtracts, is unchecked, as are the density, the permittivity and the bonds.", "properties": {}}, "caveats": ["The potential feels no long-range field, and it sets where the ions near the interface end up, and so the interface's dipole. Melting eight pairs again in r²SCAN moved their mean barriers by up to 0.7 eV, and the standard errors leave that out.", "A stack has a gap if r²SCAN gives it over 0.3 eV at its one k-point. The others are averaged in, and the mean is unsound if they are the majority.", "By our own rule, a cell is partly crystallised if its cations' strongest Bragg peak is over half a perfect crystal's. Glassy ones have 0.15 to 0.4 of it, and some lie between.", "The hybrid's gaps of these glasses can miss those of real films by about 2 eV either way. Silica's is 9.9 eV against a measured 8.9 (Afanas'ev and Stesmans, 2000)."], "this_stack": {"electron_barrier_ev": 1.321, "hole_barrier_ev": 3.423, "r2scan_gap_at_one_k_point_ev": 2.048}, "mean_of_all_stacks": {"electron_barrier_ev": 1.257, "hole_barrier_ev": 3.487, "percent_with_a_gap": 100.0}, "partly_crystallised": false, "strongest_bragg_peak_of_the_cations": 0.252, "mean_atom_of_the_channel_faces": {"bonds_to_insulator_anions": 2.062, "bonds_to_insulator_cations": 0.312, "bonds_along_the_face": 0.0, "share_with_under_four_bonds": 0.0}, "largest_force_left_ev_angstrom": 0.091, "quench_ps": 13.8, "structure_from_learned_potential": {"lattice_angstrom": [[11.347, 0.0, 0.0], [0.0, 11.347, 0.0], [0.0, 0.0, 31.975]], "sites_fractional": [["Al", 0.0431, 0.0492, 0.4445], ["Ga", 0.2706, 0.2566, 0.4561], ["Al", 0.0451, 0.5361, 0.4499], ["Ga", 0.2508, 0.7528, 0.4294], ["Al", 0.4724, 0.9559, 0.4361], ["Ga", 0.7489, 0.2571, 0.4409], ["Al", 0.5357, 0.5332, 0.442], ["Ga", 0.7352, 0.7667, 0.4366], ["As", 0.1365, 0.3806, 0.4048], ["As", 0.3773, 0.1274, 0.4027], ["As", 0.1186, 0.8909, 0.3977], ["As", 0.3819, 0.6188, 0.3958], ["As", 0.6212, 0.3796, 0.3971], ["As", 0.8866, 0.1366, 0.4002], ["As", 0.6224, 0.8825, 0.3894], ["As", 0.8825, 0.6297, 0.4055], ["Al", 0.0093, 0.2616, 0.3561], ["Ga", 0.2548, 0.0085, 0.3547], ["Al", 0.9971, 0.7523, 0.356], ["Ga", 0.2502, 0.496, 0.3546], ["Al", 0.4983, 0.2504, 0.3554], ["Ga", 0.7601, 0.0106, 0.3537], ["Al", 0.4993, 0.7482, 0.3514], ["Ga", 0.7557, 0.5029, 0.3565], ["As", 0.1246, 0.125, 0.3105], ["As", 0.3754, 0.375, 0.3105], ["As", 0.1246, 0.625, 0.3105], ["As", 0.3754, 0.875, 0.3105], ["As", 0.6246, 0.125, 0.3105], ["As", 0.8754, 0.375, 0.3105], ["As", 0.6246, 0.625, 0.3105], ["As", 0.8754, 0.875, 0.3105], ["Al", 0.0, 0.0, 0.2662], ["Ga", 0.25, 0.25, 0.2662], ["Al", 0.0, 0.5, 0.2662], ["Ga", 0.25, 0.75, 0.2662], ["Al", 0.5, 0.0, 0.2662], ["Ga", 0.75, 0.25, 0.2662], ["Al", 0.5, 0.5, 0.2662], ["Ga", 0.75, 0.75, 0.2662], ["As", 0.1246, 0.375, 0.2218], ["As", 0.3754, 0.125, 0.2218], ["As", 0.1246, 0.875, 0.2218], ["As", 0.3754, 0.625, 0.2218], ["As", 0.6246, 0.375, 0.2218], ["As", 0.8754, 0.125, 0.2218], ["As", 0.6246, 0.875, 0.2218], ["As", 0.8754, 0.625, 0.2218], ["Al", 0.0, 0.25, 0.1774], ["Ga", 0.25, 0.0, 0.1774], ["Al", 0.0, 0.75, 0.1774], ["Ga", 0.25, 0.5, 0.1774], ["Al", 0.5, 0.25, 0.1774], ["Ga", 0.75, 0.0, 0.1774], ["Al", 0.5, 0.75, 0.1774], ["Ga", 0.75, 0.5, 0.1774], ["As", 0.1246, 0.125, 0.1331], ["As", 0.3754, 0.375, 0.1331], ["As", 0.1246, 0.625, 0.1331], ["As", 0.3754, 0.875, 0.1331], ["As", 0.6246, 0.125, 0.1331], ["As", 0.8754, 0.375, 0.1331], ["As", 0.6246, 0.625, 0.1331], ["As", 0.8754, 0.875, 0.1331], ["Al", 0.9969, 0.0022, 0.0884], ["Ga", 0.2482, 0.2561, 0.0869], ["Al", 0.9956, 0.5038, 0.0861], ["Ga", 0.2539, 0.7515, 0.0878], ["Al", 0.498, 0.9987, 0.0889], ["Ga", 0.7498, 0.2559, 0.087], ["Al", 0.4955, 0.5029, 0.0866], ["Ga", 0.7549, 0.7499, 0.0879], ["As", 0.1246, 0.3871, 0.0399], ["As", 0.3763, 0.1268, 0.0449], ["As", 0.1242, 0.8769, 0.0455], ["As", 0.3809, 0.6371, 0.0397], ["As", 0.6213, 0.3808, 0.0412], ["As", 0.8833, 0.136, 0.0422], ["As", 0.6277, 0.8751, 0.046], ["As", 0.8801, 0.6358, 0.0383], ["Al", 0.0178, 0.2504, 0.9934], ["Ga", 0.2253, 0.0263, 0.0039], ["Al", 0.027, 0.7545, 0.9927], ["Ga", 0.2319, 0.5383, 0.9967], ["Al", 0.5125, 0.2336, 0.9983], ["Ga", 0.7315, 0.0246, 0.0061], ["Al", 0.5241, 0.7536, 0.9939], ["Ga", 0.724, 0.5331, 0.9986], ["Al", 0.0786, 0.0058, 0.6113], ["O", 0.12, 0.6495, 0.9691], ["O", 0.2605, 0.3942, 0.4985], ["Al", 0.5736, 0.6427, 0.5116], ["O", 0.07, 0.5095, 0.7946], ["Al", 0.1886, 0.7963, 0.7482], ["Al", 0.7104, 0.8667, 0.8684], ["Al", 0.2315, 0.8132, 0.8504], ["Al", 0.5882, 0.7705, 0.7906], ["O", 0.6013, 0.9148, 0.5999], ["Al", 0.6149, 0.166, 0.6562], ["O", 0.3655, 0.8076, 0.6138], ["O", 0.6404, 0.0034, 0.8756], ["O", 0.8797, 0.3441, 0.8709], ["Al", 0.2011, 0.3407, 0.6965], ["Al", 0.3743, 0.6331, 0.7927], ["Al", 0.296, 0.424, 0.6194], ["O", 0.0337, 0.1495, 0.6203], ["O", 0.9869, 0.7824, 0.5209], ["N", 0.3897, 0.3242, 0.8734], ["O", 0.1692, 0.3132, 0.8241], ["O", 0.5311, 0.9458, 0.4869], ["O", 0.3207, 0.1461, 0.7909], ["O", 0.2423, 0.1551, 0.8904], ["Al", 0.5743, 0.5494, 0.6493], ["Al", 0.6312, 0.0723, 0.9277], ["Al", 0.9606, 0.7774, 0.6229], ["N", 0.8808, 0.93, 0.7427], ["O", 0.7075, 0.0794, 0.7525], ["Al", 0.1422, 0.6034, 0.9138], ["O", 0.6542, 0.5524, 0.701], ["Al", 0.7809, 0.3817, 0.612], ["Al", 0.7995, 0.0419, 0.7081], ["Al", 0.0777, 0.2654, 0.784], ["Al", 0.9944, 0.477, 0.659], ["O", 0.6668, 0.1373, 0.4727], ["N", 0.3544, 0.8218, 0.8855], ["O", 0.0911, 0.3006, 0.7307], ["Al", 0.0131, 0.035, 0.7412], ["O", 0.2759, 0.5898, 0.6244], ["Al", 0.1861, 0.4693, 0.8246], ["O", 0.0021, 0.6073, 0.6238], ["O", 0.1477, 0.0181, 0.5618], ["O", 0.8595, 0.8399, 0.8857], ["O", 0.1559, 0.6037, 0.5477], ["O", 0.5843, 0.3254, 0.5462], ["O", 0.4235, 0.2886, 0.9601], ["O", 0.33, 0.3315, 0.7269], ["O", 0.2522, 0.8162, 0.5269], ["Al", 0.7171, 0.1266, 0.8511], ["O", 0.9805, 0.0164, 0.4945], ["Al", 0.7734, 0.9379, 0.6032], ["N", 0.757, 0.069, 0.65], ["Al", 0.7839, 0.9743, 0.7863], ["Al", 0.4126, 0.1944, 0.7382], ["Al", 0.1426, 0.6372, 0.6016], ["Al", 0.9151, 0.3023, 0.7276], ["Al", 0.6405, 0.5969, 0.9157], ["O", 0.0067, 0.243, 0.541], ["O", 0.9427, 0.3049, 0.9501], ["Al", 0.9582, 0.7184, 0.8735], ["Al", 0.2061, 0.0346, 0.789], ["N", 0.1628, 0.9561, 0.7391], ["Al", 0.7794, 0.5031, 0.732], ["O", 0.4264, 0.2491, 0.4906], ["Al", 0.9073, 0.3569, 0.5167], ["N", 0.9236, 0.3378, 0.6327], ["O", 0.7403, 0.5524, 0.8708], ["Al", 0.3334, 0.1402, 0.6477], ["O", 0.4938, 0.7568, 0.5354], ["Al", 0.2553, 0.9558, 0.6932], ["O", 0.9792, 0.8566, 0.958], ["O", 0.3441, 0.0879, 0.7007], ["Al", 0.6499, 0.2334, 0.7559], ["O", 0.2636, 0.2784, 0.648], ["Al", 0.388, 0.2125, 0.9151], ["O", 0.9165, 0.4536, 0.7063], ["Al", 0.6743, 0.9976, 0.5046], ["O", 0.2283, 0.5391, 0.8705], ["Al", 0.0794, 0.108, 0.5234], ["Al", 0.1268, 0.7279, 0.5151], ["O", 0.2243, 0.0069, 0.6398], ["O", 0.4777, 0.7073, 0.8234], ["O", 0.1243, 0.1465, 0.9765], ["O", 0.3765, 0.3704, 0.5732], ["O", 0.5554, 0.1865, 0.7075], ["O", 0.4677, 0.8575, 0.962], ["O", 0.3253, 0.4853, 0.8014], ["Al", 0.8915, 0.8964, 0.5134], ["O", 0.726, 0.5205, 0.6245], ["O", 0.7857, 0.9664, 0.547], ["O", 0.7583, 0.9823, 0.9486], ["O", 0.2613, 0.7383, 0.7933], ["O", 0.5786, 0.6648, 0.6064], ["Al", 0.726, 0.6427, 0.5907], ["O", 0.5363, 0.7973, 0.7415], ["O", 0.2613, 0.5054, 0.9413], ["O", 0.7499, 0.4939, 0.9423], ["Al", 0.9027, 0.1736, 0.6512], ["O", 0.8587, 0.6459, 0.7409], ["O", 0.9764, 0.5779, 0.902], ["Al", 0.1528, 0.4544, 0.5315], ["O", 0.6262, 0.7485, 0.8895], ["Al", 0.5133, 0.3167, 0.6004], ["Al", 0.4105, 0.3868, 0.5191], ["Al", 0.7606, 0.5986, 0.8189], ["Al", 0.0382, 0.289, 0.5952], ["O", 0.9796, 0.0806, 0.9116], ["O", 0.6163, 0.6671, 0.4583], ["O", 0.8078, 0.7693, 0.6029], ["Al", 0.5073, 0.7915, 0.5908], ["O", 0.7026, 0.5954, 0.5382], ["O", 0.8986, 0.6777, 0.8242], ["N", 0.4757, 0.1523, 0.6205], ["O", 0.5943, 0.0907, 0.5432], ["Al", 0.4717, 0.7221, 0.8788], ["O", 0.4706, 0.4336, 0.637], ["Al", 0.8888, 0.2202, 0.9095], ["N", 0.9295, 0.1451, 0.7066], ["Al", 0.3592, 0.4674, 0.8983], ["Al", 0.1404, 0.0863, 0.9245], ["O", 0.8148, 0.4005, 0.5589], ["O", 0.6602, 0.2921, 0.6259], ["Al", 0.5514, 0.653, 0.7234], ["O", 0.3893, 0.9622, 0.558], ["Al", 0.8977, 0.9448, 0.9268], ["O", 0.1901, 0.946, 0.8309], ["Al", 0.5094, 0.0355, 0.5829], ["O", 0.8316, 0.0476, 0.8299], ["O", 0.2429, 0.9812, 0.9467], ["O", 0.6993, 0.245, 0.8145], ["N", 0.7831, 0.3642, 0.4821], ["O", 0.1121, 0.739, 0.8778], ["Al", 0.9247, 0.7814, 0.7248], ["O", 0.4452, 0.5656, 0.7491], ["O", 0.2711, 0.794, 0.6964], ["O", 0.6567, 0.636, 0.7821], ["O", 0.9284, 0.2871, 0.7836], ["Al", 0.293, 0.232, 0.8424], ["O", 0.6957, 0.8619, 0.8122], ["O", 0.7716, 0.8818, 0.4771], ["Al", 0.6863, 0.4344, 0.5223], ["Al", 0.8557, 0.4769, 0.902], ["O", 0.36, 0.8564, 0.4554], ["O", 0.9704, 0.7985, 0.6752], ["O", 0.5063, 0.296, 0.7707], ["O", 0.0526, 0.7322, 0.7538], ["O", 0.1279, 0.7967, 0.6021], ["O", 0.6168, 0.6452, 0.971], ["O", 0.0725, 0.113, 0.7852], ["O", 0.6196, 0.131, 0.9807], ["O", 0.1425, 0.6581, 0.4645], ["O", 0.4727, 0.653, 0.6746], ["O", 0.15, 0.1424, 0.4742], ["O", 0.7383, 0.1815, 0.9029], ["Al", 0.4017, 0.868, 0.5106], ["Al", 0.256, 0.8858, 0.5782], ["Al", 0.414, 0.4179, 0.7624], ["O", 0.4652, 0.0737, 0.9192], ["Al", 0.8237, 0.3395, 0.8176], ["Al", 0.5668, 0.2053, 0.5088], ["O", 0.4841, 0.5722, 0.8993], ["O", 0.1464, 0.4565, 0.6676], ["O", 0.9417, 0.9364, 0.6093], ["O", 0.7519, 0.331, 0.731], ["Al", 0.975, 0.6165, 0.7793], ["N", 0.5158, 0.4967, 0.4977], ["Al", 0.3826, 0.9312, 0.9257], ["O", 0.1472, 0.396, 0.5834], ["O", 0.8098, 0.4757, 0.7912], ["O", 0.0218, 0.4574, 0.4993], ["Al", 0.3413, 0.7061, 0.656]]}, "structure_after_r2scan": {"lattice_angstrom": [[11.347, 0.0, 0.0], [0.0, 11.347, 0.0], [0.0, 0.0, 31.975]], "sites_fractional": [["Al", 0.0391, 0.0394, 0.4458], ["Ga", 0.2686, 0.2427, 0.4579], ["Al", 0.0418, 0.5239, 0.4516], ["Ga", 0.2462, 0.7441, 0.432], ["Al", 0.4698, 0.9449, 0.4392], ["Ga", 0.7446, 0.244, 0.4423], ["Al", 0.5322, 0.5219, 0.4437], ["Ga", 0.7319, 0.7546, 0.4383], ["As", 0.1368, 0.3737, 0.4057], ["As", 0.3756, 0.1179, 0.4042], ["As", 0.1163, 0.8828, 0.3992], ["As", 0.3799, 0.6138, 0.3975], ["As", 0.6199, 0.3706, 0.3981], ["As", 0.8855, 0.1299, 0.4012], ["As", 0.6209, 0.8757, 0.3917], ["As", 0.8806, 0.6214, 0.4068], ["Al", 0.0067, 0.2578, 0.3567], ["Ga", 0.2509, 0.0032, 0.3553], ["Al", 0.9934, 0.7474, 0.3565], ["Ga", 0.248, 0.4931, 0.355], ["Al", 0.494, 0.245, 0.3557], ["Ga", 0.7562, 0.0059, 0.3545], ["Al", 0.4965, 0.7451, 0.3523], ["Ga", 0.7526, 0.4985, 0.357], ["As", 0.1246, 0.125, 0.3105], ["As", 0.3754, 0.375, 0.3105], ["As", 0.1246, 0.625, 0.3105], ["As", 0.3754, 0.875, 0.3105], ["As", 0.6246, 0.125, 0.3105], ["As", 0.8754, 0.375, 0.3105], ["As", 0.6246, 0.625, 0.3105], ["As", 0.8754, 0.875, 0.3105], ["Al", 0.0, 0.0, 0.2662], ["Ga", 0.25, 0.25, 0.2662], ["Al", 0.0, 0.5, 0.2662], ["Ga", 0.25, 0.75, 0.2662], ["Al", 0.5, 0.0, 0.2662], ["Ga", 0.75, 0.25, 0.2662], ["Al", 0.5, 0.5, 0.2662], ["Ga", 0.75, 0.75, 0.2662], ["As", 0.1246, 0.375, 0.2218], ["As", 0.3754, 0.125, 0.2218], ["As", 0.1246, 0.875, 0.2218], ["As", 0.3754, 0.625, 0.2218], ["As", 0.6246, 0.375, 0.2218], ["As", 0.8754, 0.125, 0.2218], ["As", 0.6246, 0.875, 0.2218], ["As", 0.8754, 0.625, 0.2218], ["Al", 0.0, 0.25, 0.1774], ["Ga", 0.25, 0.0, 0.1774], ["Al", 0.0, 0.75, 0.1774], ["Ga", 0.25, 0.5, 0.1774], ["Al", 0.5, 0.25, 0.1774], ["Ga", 0.75, 0.0, 0.1774], ["Al", 0.5, 0.75, 0.1774], ["Ga", 0.75, 0.5, 0.1774], ["As", 0.1246, 0.125, 0.1331], ["As", 0.3754, 0.375, 0.1331], ["As", 0.1246, 0.625, 0.1331], ["As", 0.3754, 0.875, 0.1331], ["As", 0.6246, 0.125, 0.1331], ["As", 0.8754, 0.375, 0.1331], ["As", 0.6246, 0.625, 0.1331], ["As", 0.8754, 0.875, 0.1331], ["Al", 0.9968, 0.0012, 0.0886], ["Ga", 0.248, 0.2547, 0.0877], ["Al", 0.9966, 0.5017, 0.0862], ["Ga", 0.2544, 0.7498, 0.0887], ["Al", 0.4983, 0.9976, 0.0892], ["Ga", 0.7493, 0.2546, 0.0878], ["Al", 0.4957, 0.5015, 0.0869], ["Ga", 0.7561, 0.7478, 0.0888], ["As", 0.1237, 0.3816, 0.0405], ["As", 0.3741, 0.124, 0.0458], ["As", 0.1231, 0.8727, 0.0467], ["As", 0.3791, 0.634, 0.0405], ["As", 0.6194, 0.3757, 0.0422], ["As", 0.8809, 0.1336, 0.0429], ["As", 0.6272, 0.8712, 0.0474], ["As", 0.8788, 0.6323, 0.0391], ["Al", 0.0149, 0.2446, 0.9944], ["Ga", 0.2235, 0.0213, 0.0057], ["Al", 0.0271, 0.7486, 0.9943], ["Ga", 0.2304, 0.5317, 0.9983], ["Al", 0.5102, 0.2284, 0.9992], ["Ga", 0.7303, 0.0195, 0.0077], ["Al", 0.5238, 0.749, 0.9957], ["Ga", 0.7219, 0.5274, 0.0009], ["Al", 0.0747, 0.9883, 0.6131], ["O", 0.1192, 0.6419, 0.9711], ["O", 0.2576, 0.3771, 0.5008], ["Al", 0.5706, 0.6267, 0.5136], ["O", 0.0614, 0.4909, 0.7981], ["Al", 0.1833, 0.7775, 0.7502], ["Al", 0.7035, 0.8511, 0.8712], ["Al", 0.2263, 0.7987, 0.8535], ["Al", 0.5792, 0.7534, 0.7937], ["O", 0.5975, 0.8973, 0.6025], ["Al", 0.6103, 0.146, 0.6583], ["O", 0.3618, 0.7875, 0.6165], ["O", 0.6341, 0.9882, 0.8786], ["O", 0.8727, 0.3308, 0.8728], ["Al", 0.1949, 0.3222, 0.699], ["Al", 0.3669, 0.6139, 0.7953], ["Al", 0.2948, 0.4044, 0.6213], ["O", 0.0295, 0.1314, 0.623], ["O", 0.9848, 0.7676, 0.5241], ["N", 0.3831, 0.3112, 0.8747], ["O", 0.161, 0.2948, 0.8272], ["O", 0.529, 0.9297, 0.49], ["O", 0.3141, 0.1286, 0.7935], ["O", 0.2375, 0.1422, 0.893], ["Al", 0.5699, 0.531, 0.6522], ["Al", 0.6251, 0.0591, 0.9303], ["Al", 0.9575, 0.7589, 0.6256], ["N", 0.8746, 0.9101, 0.7454], ["O", 0.7018, 0.0601, 0.7554], ["Al", 0.1382, 0.5906, 0.916], ["O", 0.6495, 0.5345, 0.7039], ["Al", 0.7764, 0.3627, 0.614], ["Al", 0.7933, 0.0221, 0.7106], ["Al", 0.0712, 0.2456, 0.7868], ["Al", 0.987, 0.4578, 0.6616], ["O", 0.666, 0.1218, 0.4751], ["N", 0.3486, 0.8075, 0.889], ["O", 0.086, 0.2797, 0.7335], ["Al", 0.0068, 0.0157, 0.7436], ["O", 0.2703, 0.5684, 0.6272], ["Al", 0.1784, 0.4509, 0.8275], ["O", 0.996, 0.5876, 0.6262], ["O", 0.1432, 0.0003, 0.5636], ["O", 0.8528, 0.8239, 0.8888], ["O", 0.1497, 0.5844, 0.55], ["O", 0.5809, 0.3109, 0.5486], ["O", 0.4206, 0.2828, 0.961], ["O", 0.3248, 0.3132, 0.7292], ["O", 0.2501, 0.7964, 0.5299], ["Al", 0.7123, 0.1088, 0.8537], ["O", 0.9771, 0.0016, 0.4957], ["Al", 0.7699, 0.9195, 0.6059], ["N", 0.7522, 0.0492, 0.6528], ["Al", 0.7779, 0.9548, 0.789], ["Al", 0.4068, 0.1759, 0.7401], ["Al", 0.1369, 0.6153, 0.604], ["Al", 0.9093, 0.2824, 0.7303], ["Al", 0.6362, 0.5844, 0.9184], ["O", 0.0021, 0.2254, 0.5431], ["O", 0.9374, 0.297, 0.9511], ["Al", 0.9522, 0.7029, 0.8759], ["Al", 0.1998, 0.0167, 0.7913], ["N", 0.1572, 0.9377, 0.7412], ["Al", 0.7741, 0.4834, 0.7346], ["O", 0.425, 0.2321, 0.4933], ["Al", 0.9034, 0.3403, 0.5184], ["N", 0.9182, 0.3177, 0.6355], ["O", 0.736, 0.5396, 0.8737], ["Al", 0.3286, 0.1222, 0.6496], ["O", 0.4907, 0.7394, 0.5381], ["Al", 0.25, 0.9371, 0.6952], ["O", 0.978, 0.8509, 0.9601], ["O", 0.3383, 0.0695, 0.7027], ["Al", 0.6437, 0.2134, 0.7582], ["O", 0.2599, 0.2614, 0.6506], ["Al", 0.3838, 0.2027, 0.9169], ["O", 0.9101, 0.4335, 0.709], ["Al", 0.6728, 0.9823, 0.5069], ["O", 0.2226, 0.524, 0.8727], ["Al", 0.0765, 0.0914, 0.525], ["Al", 0.1238, 0.7107, 0.5178], ["O", 0.2203, 0.9879, 0.6416], ["O", 0.4692, 0.6886, 0.8265], ["O", 0.1209, 0.1389, 0.9783], ["O", 0.3729, 0.35, 0.5752], ["O", 0.5502, 0.167, 0.7097], ["O", 0.4685, 0.8548, 0.9644], ["O", 0.3152, 0.4667, 0.803], ["Al", 0.8893, 0.8811, 0.5155], ["O", 0.7206, 0.5006, 0.6273], ["O", 0.7839, 0.9497, 0.5498], ["O", 0.7539, 0.9703, 0.9511], ["O", 0.2562, 0.722, 0.7957], ["O", 0.576, 0.6493, 0.6106], ["Al", 0.722, 0.6241, 0.594], ["O", 0.5269, 0.7778, 0.7444], ["O", 0.256, 0.4927, 0.9435], ["O", 0.7454, 0.4826, 0.9453], ["Al", 0.8971, 0.1534, 0.6536], ["O", 0.8537, 0.6266, 0.7436], ["O", 0.9716, 0.5639, 0.9052], ["Al", 0.1482, 0.4354, 0.5334], ["O", 0.6187, 0.7344, 0.8926], ["Al", 0.5101, 0.2978, 0.6024], ["Al", 0.4081, 0.37, 0.5211], ["Al", 0.7551, 0.5826, 0.8215], ["Al", 0.0327, 0.2709, 0.5976], ["O", 0.9744, 0.0699, 0.9139], ["O", 0.6148, 0.6529, 0.4606], ["O", 0.8039, 0.7508, 0.6064], ["Al", 0.5038, 0.7738, 0.5934], ["O", 0.6963, 0.5775, 0.5416], ["O", 0.8934, 0.6613, 0.8267], ["N", 0.4715, 0.1343, 0.6228], ["O", 0.5926, 0.0756, 0.5458], ["Al", 0.4648, 0.7063, 0.8818], ["O", 0.4676, 0.4145, 0.6389], ["Al", 0.8835, 0.2086, 0.9114], ["N", 0.9229, 0.1253, 0.7092], ["Al", 0.3544, 0.4522, 0.9009], ["Al", 0.1354, 0.0741, 0.9269], ["O", 0.8127, 0.3839, 0.5611], ["O", 0.6566, 0.2717, 0.6279], ["Al", 0.5458, 0.6336, 0.7265], ["O", 0.3859, 0.9438, 0.561], ["Al", 0.8924, 0.9331, 0.9284], ["O", 0.1846, 0.9305, 0.8337], ["Al", 0.5067, 0.0182, 0.5849], ["O", 0.8256, 0.0271, 0.833], ["O", 0.2387, 0.9705, 0.9494], ["O", 0.6939, 0.2258, 0.817], ["N", 0.7779, 0.3482, 0.4845], ["O", 0.1059, 0.7246, 0.8802], ["Al", 0.9202, 0.7614, 0.7273], ["O", 0.4429, 0.5449, 0.7531], ["O", 0.2655, 0.7752, 0.6984], ["O", 0.6506, 0.6211, 0.7854], ["O", 0.9223, 0.2693, 0.7864], ["Al", 0.287, 0.2157, 0.8446], ["O", 0.6861, 0.8461, 0.8152], ["O", 0.7689, 0.8664, 0.4798], ["Al", 0.6831, 0.4189, 0.5246], ["Al", 0.8509, 0.4624, 0.905], ["O", 0.355, 0.8475, 0.4585], ["O", 0.9675, 0.7779, 0.678], ["O", 0.5004, 0.2757, 0.7732], ["O", 0.0477, 0.7134, 0.7566], ["O", 0.1242, 0.7755, 0.6048], ["O", 0.6152, 0.6378, 0.9737], ["O", 0.0649, 0.0931, 0.7879], ["O", 0.6167, 0.1234, 0.9827], ["O", 0.1392, 0.645, 0.4667], ["O", 0.4655, 0.6307, 0.6781], ["O", 0.1463, 0.1297, 0.4761], ["O", 0.7337, 0.1672, 0.905], ["Al", 0.3991, 0.8517, 0.5133], ["Al", 0.2527, 0.866, 0.5809], ["Al", 0.4077, 0.398, 0.7654], ["O", 0.4602, 0.0642, 0.9217], ["Al", 0.8165, 0.3228, 0.8197], ["Al", 0.5662, 0.1899, 0.5111], ["O", 0.4791, 0.5572, 0.9031], ["O", 0.1374, 0.4379, 0.6713], ["O", 0.9385, 0.9181, 0.6129], ["O", 0.7462, 0.3118, 0.7343], ["Al", 0.9693, 0.5989, 0.782], ["N", 0.5116, 0.4816, 0.4992], ["Al", 0.378, 0.9208, 0.9279], ["O", 0.1426, 0.3768, 0.5856], ["O", 0.8015, 0.4586, 0.7938], ["O", 0.0185, 0.4401, 0.5005], ["Al", 0.3359, 0.6857, 0.6584]]}, "definitions": "The barrier for holes is the channel's valence edge less the insulator's, and that for electrons is the insulator's conduction edge less the channel's. By our own rule, the glass's valence edge passes over one filled level for every 20 anions, which in oxides usually puts it 0.2 to 0.7 eV under the highest, and with nitrogen can put it further. Its conduction edge passes over up to as many empty levels that are spread over fewer than ten atoms.", "run_times": ["r²SCAN and HSE06 on the channel's crystal in our DFT code (8 atoms): 41 s on 16 vCPUs (AMD EPYC).", "melt, quench and vibrations of the glass with PET-MAD, 6 runs (124 atoms): 1,336 to 3,092 s each on 4 vCPUs (AMD EPYC, Intel Xeon).", "r²SCAN relaxation of the glass in our DFT code, 6 runs (124 atoms): 96 to 401 s each on 16 vCPUs (AMD EPYC, Intel Xeon).", "levels of the glass in our DFT code, once with HSE06 and twice with dielectric-dependent PBE0, 6 runs (124 atoms): 102 to 258 s each on 16 vCPUs (AMD EPYC, Intel Xeon).", "melt and quench of the insulator on the channel with PET-MAD, 10 runs (260 atoms): 708 to 3,206 s each on 16 vCPUs (AMD EPYC, Intel Xeon).", "r²SCAN relaxation of the stack in our DFT code, 10 runs (260 atoms): 185 to 437 s each on 16 vCPUs (AMD EPYC, Intel Xeon)."]}